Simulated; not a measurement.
{"formula": "AgCd2AlS4", "space_group": "I-42m", "property": "quasiparticle band gap", "method": {"name": "G₀W₀ from r²SCAN with the DFT code's correction for the incomplete basis, without phonons or spin–orbit coupling, but for the values that name the coupling", "program": "The DFT code, with the basis correction from", "known_error": "In our tests on 29 compounds of Ag, G₀W₀ from r²SCAN with the basis correction and the self-energy's diagonal alone missed 16 measured band gaps by 0.2 eV on average (by 7% in the median) and by 0.4 at worst, and was too wide in 4 and too narrow in 12. It lay from 0.27 eV below to 0.70 eV above the 13 measured optical gaps, which excitons can lower, and differed from them by 9% in the median. Spin–orbit coupling was included in those tests."}, "notes": ["For the gap with spin–orbit coupling, each band edge is moved as the coupling moves it in r²SCAN.", "Excitons absorb light below this gap: by some tens of meV in a covalent semiconductor, by up to several tenths of an eV in an oxide, and by 1 to 4 eV where molecular ions or separate groups, such as NO₂⁻ or VO₄³⁻, hold them.", "Coordinates of k are in the reciprocal axes of the conventional cell."], "caution": "Some of these results are doubtful; see the notes after them.", "structure": {"cell": {"a": 5.818, "c": 10.997}, "sites": [["Ag", "2a", 0, 0, 0], ["Cd", "4d", 0, 0.5, 0.25], ["Al", "2b", 0, 0, 0.5], ["S", "8i", 0.2271, 0.2271, 0.3843]], "relaxed_in": "r²SCAN", "starting_structure": "a calculated one, made by putting other elements into a structure from the Materials Project or the Crystallography Open Database and relaxing it with the learned potential PET-OMat"}, "values": {"band_gap_eV": 2.92, "gap_type": "indirect, but nearly direct", "valence_top_at": "near k = (0.51, 0, 0)", "conduction_bottom_at": "Γ", "least_direct_gap_eV": 2.94, "least_direct_gap_at": "Γ", "numerical_error_eV": 0.25, "quasiparticle_weight_at_valence_top": 0.77, "quasiparticle_weight_at_conduction_bottom": 0.81, "gap_between_the_same_states_in_r²SCAN_eV": 1.8, "gap_between_the_same_states_with_bare_exchange_eV": 9.0, "band_gap_with_spin_orbit_eV": 2.91, "least_direct_gap_with_spin_orbit_eV": 2.93}, "ground_state": {"method": "r²SCAN", "program": "dft", "energy_above_hull_meV_per_atom": 0, "band_gap_eV": 1.8, "magnetic_order": "none"}, "notes_on_the_results": {"notes": ["Other k-points, in another valley or along a flat band, lie so near an edge in energy that whether the gap is direct is too close to tell. Taken at face value, the valence band is 0.03 eV lower at Γ than at a point near k = (0.51, 0, 0).", "On 32 k-points, with the screening and the empty bands cut off at 100 eV, G₀W₀'s gap is an unconverged 2.52 eV between the final edge states. Extrapolating the mesh, from 16 and 32 points, changes that by +0.05 eV. The DFT code's own correction for the incomplete basis, taken from two further runs on that finer mesh, one without it and one with it and with the program's own choice of bands and screening cutoff, changes it by +0.34 eV. The numerical error is about ±0.25 eV, mostly from the basis. The basis's share of that error isn't measured for this crystal, but is taken as 40% of the correction, and at least 0.25 eV.", "The compact d levels of Ag converge very slowly with the basis in GW, so where they form a band edge, the gap rests on the DFT code's correction for that basis, and may be off by a few tenths of an eV.", "Spin–orbit coupling changes r²SCAN's gap by under 0.02 eV.", "As is usual, this G₀W₀ takes only the self-energy's diagonal, and linearises the quasiparticle equation. The weights Z are from the runs without the basis correction.", "The DFT code gives the quasiparticle levels and their correction for the basis, and our own scripts extrapolate them in k-points and interpolate them onto a denser mesh of k-points."]}, "run_times": {"this_property": ["G₀W₀@r²SCAN quasiparticle energies with their ground state, 2 runs (8 atoms, 466 bands, 100 eV screening cutoff): 16 s (16 k-points) and 28 s (32 k-points) on 4 vCPUs (AMD EPYC).", "r²SCAN single point with band energies, 2 runs (8 atoms, 75 k-points): 4 s (bands at 5 k-points) and 9 s (bands at 2 k-points) on 4 vCPUs.", "G₀W₀@r²SCAN quasiparticle energies without the basis correction, with their ground state (8 atoms, 32 k-points, 466 bands, 100 eV screening cutoff): 75 s on 4 vCPUs (Intel Xeon).", "G₀W₀@r²SCAN quasiparticle energies with the basis correction, with their ground state (8 atoms, 32 k-points, 282 bands, 101 eV screening cutoff): 59 s on 4 vCPUs (Intel Xeon).", "r²SCAN+SOC single point with band energies (8 atoms, 75 k-points, with a search for the band edges over many further k-points): 15 s on 16 vCPUs (AMD EPYC).", "Together these used 17 vCPU-minutes."]}}